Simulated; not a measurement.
{"formula": "In2Se3", "space_group": "P-3m1", "property": "band gap", "method": {"name": "HSE06, without phonons or spin–orbit coupling, but for the values that name the coupling", "program": "dft"}, "notes": ["HSE06's band edges were sought on its k-mesh, at points where the ground state's bands lie at or near their edges, and where its own levels pointed to a narrower gap. So a place that symmetry doesn't fix is usually taken from those bands, and is only rough.", "Coordinates of k are in the reciprocal axes of the conventional cell.", "The remaining notes are on the crystal's structure and ground state.", "A real form can lie above another if it is made at high pressure or temperature. DFT can also misrank two forms, as r²SCAN puts rutile above anatase, and hcp Co above bcc."], "values": {"band_gap_eV": 0.61, "gap_type": "indirect", "valence_top_at": "near k = (0.14, 0.14, 0)", "conduction_bottom_at": "M", "least_direct_gap_eV": 1.16, "least_direct_gap_at": "M", "band_gap_with_spin_orbit_eV": 0.61}, "measured": ["Measured on In2Se3 (phase not stated): band gap 1.3 eV (indirect, bulk).", "Measured on In2Se3 (α): band gap 1.35 eV.", "Measured on In2Se3 (phase not stated): smallest direct gap 1.42 eV (direct)."], "structure": {"cell": {"a": 3.955, "c": 9.548}, "sites": [["In", "2d", "1/3", "2/3", 0.1947], ["Se", "1a", 0, 0, 0], ["Se", "2d", "1/3", "2/3", 0.6661]], "relaxed_in": "r²SCAN+rVV10", "starting_structure": "a calculated one from the Materials Project"}, "ground_state": {"method": "r²SCAN+rVV10", "program": "dft", "energy_above_hull_meV_per_atom": 20, "band_gap_eV": 0.28, "magnetic_order": "none"}, "notes_on_the_results": {"notes": ["Spin–orbit coupling doesn't change the gap in r²SCAN on this structure, and so is taken not to change HSE06's.", "The remaining notes are on the crystal's structure and ground state.", "The crystal lies 20 meV per atom above another structure of this formula, one built by analogy with a form of In₂S₃, in space group I4_1/amd."], "on_the_method": {"known_error": "In our tests on 27 semiconductors to which it gave under 1 eV, HSE06 missed the measured gap by 0.2 eV on average."}}, "run_times": {"this_property": ["HSE06 single point with band energies (5 atoms, 144 k-points, bands at 1 k-point): 25 s on 16 vCPUs (AMD EPYC).", "r²SCAN single point, 2 runs (5 atoms): 3 s (72 k-points) and 7 s (400 k-points) on 4 vCPUs (Intel Xeon).", "r²SCAN single point with band energies, 3 runs (5 atoms, 243 k-points): from 5 s (bands at 31 k-points) to 12 s (bands at 140 k-points) on 4 vCPUs (Intel Xeon), summing to 24 s.", "r²SCAN+SOC single point with band energies (5 atoms, 144 k-points, with a search for the band edges): 75 s on 16 vCPUs (Intel Xeon).", "Together these used 29 vCPU-minutes.", "Of these, the runs added for a study of the band edges with spin–orbit coupling used 22 vCPU-minutes."]}}